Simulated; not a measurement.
{"formula": "C", "crystal": "diamond", "space_group": "Fd-3m", "property": "how much a point defect lowers the lattice thermal conductivity", "of": {"defect": "Mo on C's site", "site": "8a (0.125, 0.125, 0.125)", "charge": 0, "unpaired_electrons": 2, "guest's_distance_from_that_site_in_r²SCAN_Å": 0.0, "masses_amu": {"Mo": 96.0, "C": 12.0}, "1e20_per_cm3_as_percent_of_the_atoms": 0.056}, "series": ["Defects on C's site in diamond, at a charge of 0, as scatterers of heat", "Mo on C's site in diamond, at each charge, as a scatterer of heat", "Mo on C's site in different crystals, at a charge of 0, as a scatterer of heat"], "method": {"programs": "VASP 6.6.1 for the forces, phono3py 4.13 for three-phonon scattering and the Boltzmann equation, FourPhonon 1.3 for four-phonon scattering, and our own scripts for the sum over the three lowest branches, isotope scattering (by Tamura's formula), relaxations, force constants and T-matrix", "steps": ["The defect's spin and starting structure were taken from a separate search of ours in VASP, among several structures. By that search's energies in r²SCAN, set against HSE06's band edges, this is its stable charge for Fermi levels from 0.88 to 4.11 eV above the valence-band top, in a gap of 5.3 eV.", "It was relaxed in r²SCAN in supercells of 64 and 216 sites, and from r²SCAN's structure in HSE06 and in PBEsol in 64, each at that method's own lattice constants, with its spin held. Since one k-point can distort a defect in the small supercell, r²SCAN relaxed it there with 4 symmetric ones, and the force that one alone then leaves was taken out of the other two methods' relaxations. Its distances and stretching constants are given for the large supercell in r²SCAN, and for the small one in the other two. ", "In each of those, force constants were calculated for the guest and its first neighbours, and for any far-moved or spin-bearing atoms and their neighbours, by moves of ±0.02 Å, with symmetry used for equivalent atoms. In r²SCAN's small supercell that was done for the nearest 17 atoms, out to about the second neighbours, and every method takes the outer ones' part from there. HSE06 and PBEsol take the change from the small supercell to the large one from r²SCAN. Further out, to about 7 Å, the change in the force constants comes from the defect's strain and the pure crystal's third-order constants.", "Each phonon's rate of scattering is the T-matrix's, which holds to all orders for one defect in an endless crystal (after Mingo and others, 2010). It's averaged over the defect's orientations, multiplied by the concentration, and added to the phonon's other rates. A rate that is given for a frequency is a weighted mean over the phonons within about 12% of it, each scaled to it as the fourth power (or within about 20% and as the square, for the pure crystal's). So near a sharp resonance it can be far from the rate at that very frequency. Mass and bonds interfere, so their separate parts don't add up to the whole. A resonance here is a frequency at which one scattering channel's phase shift rises through an odd multiple of π/2, where that channel scatters as strongly as it can. It may be sharp or very broad, and is counted only if the shift goes on by at least 0.1π before it falls back. The shifts are found with the crystal's spectrum smoothed over about 0.2% of its highest frequency, so a resonance that needs a sharper feature of that spectrum, such as a flat band's edge, isn't counted. In 200 tests on coarser grids of frequencies and wavevectors, 96% gave the same result within 3%. In the others the lowest resonance moved by up to 60%, or was found on only one grid.", "The pure crystal was relaxed in each method, at 0 K and with no thermal expansion. HSE06's was relaxed in r²SCAN with the hybrid's change in the forces and stress added, as found in a supercell of 64 atoms.", "Its harmonic force constants come from moving each atom by ±0.02 Å, in r²SCAN in a supercell of 216 atoms. HSE06's and PBEsol's are those, plus the method's own difference from r²SCAN in 64 atoms. Each supercell has one k-point, away from Γ, and a cutoff of 420 eV.", "Its third- and fourth-order constants were fitted to the forces in small, randomly shaken supercells, in r²SCAN and in PBEsol. HSE06 has no fit of its own. It takes r²SCAN's, with the third order multiplied by 1.06, the ratio of the two methods' cubic forces in one shaken supercell.", "The conductivity is the lattice's alone, with three-phonon, four-phonon and natural isotope scattering, and is a mean over directions unless one is named. Relaxation times were summed over a mesh of 29,791 wavevectors, except in the three lowest branches, which our own script summed over 6,000 distinct ones that crowd towards Γ. There the three- and four-phonon rates are interpolated, with the three-phonon ones near Γ calculated on meshes two and four times as fine. For longer waves than were calculated, both are taken to fall as the square of the frequency. What the full solution of the Boltzmann equation adds to the relaxation times' result was taken from a mesh of 9,261 wavevectors, and the tunnelling between branches was added."], "known_error": "This method missed our pass mark against measurements at 300 K. For 11 impurities that give few free carriers, r²SCAN's added thermal resistivity is typically off by a factor of 1.6, either way, where the mark was 1.5. The worst three are off by 2.5 to 3, and the conductivity itself typically by 22%. Of 21 pairs of their samples that differ clearly, 15 are in the right order. A twelfth impurity gave no result. The change in the force constants is cut off beyond the nearest atoms, in every method alike. Against r²SCAN's own forces for a frozen sound wave, on ten dopants, that put the bonds' part of the scattering off by about 10% in the middle of the acoustic band, and by a typical factor of 1.5 (2.7 at worst) at the lowest frequencies tested, either way. Against published calculations of 12 defects, r²SCAN's added resistivity is within 40% for nine. For three shallow dopants it's about two to four times smaller than theirs, which we haven't explained."}, "results": {"r²SCAN": {"mean_conductivity_at_300_K_W_per_m_K": {"pure": 2250, "1e17 per cm³": 2230, "1e18 per cm³": 2070, "1e19 per cm³": 1400, "1e20 per cm³": 456, "1e21 per cm³": 114}, "defects_per_cm3_that_lower_it_by": {"a tenth": 1.3e+18, "half": 1.8e+19}, "with_1e20_defects_per_cm3": {"fall_at_300_K_percent": 80, "added_thermal_resistivity_at_300_K_m_K_per_kW": 1.7, "conductivity_at_300_K_with_part_of_the_scattering_W_per_m_K": {"the change of mass alone": 532, "the change of the bonds alone": 633}, "other_conductivities_W_per_m_K": {"at 200 K": {"pure": 4770, "with_defects": 615}, "at 400 K": {"pure": 1540, "with_defects": 427}, "at 600 K": {"pure": 964, "with_defects": 386}, "with boundaries that limit free paths to 20 nm, at 300 K": {"pure": 77.9, "with_defects": 61.1}, "with boundaries that limit free paths to 100 nm, at 300 K": {"pure": 314, "with_defects": 160}, "with boundaries that limit free paths to 1000 nm, at 300 K": {"pure": 1220, "with_defects": 290}}, "below_which_half_of_the_heat_is_carried_by_relaxation_times_at_300_K": {"frequency_THz": {"pure": 14}, "free_path_nm": {"pure": 500}}, "mean_scattering_rates_of_phonons_at_300_K_per_ns": {"4 THz": {"by_the_defects": 12, "by_their_mass_alone": 3.3, "by_their_bonds_alone": 0.61, "in_the_pure_crystal": 4.3}, "6 THz": {"by_the_defects": 770, "by_their_mass_alone": 40, "by_their_bonds_alone": 3.6, "in_the_pure_crystal": 8.7}, "8 THz": {"by_the_defects": 56, "by_their_mass_alone": 610, "by_their_bonds_alone": 15, "in_the_pure_crystal": 13}, "12 THz": {"by_the_defects": 68, "by_their_mass_alone": 140, "by_their_bonds_alone": 330, "in_the_pure_crystal": 19}, "16 THz": {"by_the_defects": 150, "by_their_mass_alone": 65, "by_their_bonds_alone": 180, "in_the_pure_crystal": 21}, "24 THz": {"by_the_defects": 120, "by_their_mass_alone": 76, "by_their_bonds_alone": 120, "in_the_pure_crystal": 40}}}, "lowest_resonance": {"frequency_THz": 5.5}, "the_guest's_neighbours": [{"to": "4 C", "distance_Å": 1.86, "stretching_constant_eV_per_Å2": 30.7}], "C's_neighbours_in_the_pure_crystal": [{"to": "4 C", "distance_Å": 1.54, "stretching_constant_eV_per_Å2": 13.8}], "principal_stiffnesses_against_moving_that_atom_alone_eV_per_Å2": {"Mo": [42.2, 42.2, 42.2], "C in the pure crystal": [46.2, 46.2, 46.2]}}, "HSE06": {"mean_conductivity_at_300_K_W_per_m_K": {"pure": 2510, "1e17 per cm³": 2480, "1e18 per cm³": 2300, "1e19 per cm³": 1540, "1e20 per cm³": 495, "1e21 per cm³": 122}, "defects_per_cm3_that_lower_it_by": {"a tenth": 1.2e+18, "half": 1.7e+19}, "with_1e20_defects_per_cm3": {"fall_at_300_K_percent": 80, "added_thermal_resistivity_at_300_K_m_K_per_kW": 1.6, "conductivity_at_300_K_with_part_of_the_scattering_W_per_m_K": {"the change of mass alone": 572, "the change of the bonds alone": 691}, "other_conductivities_W_per_m_K": {"at 200 K": {"pure": 5440, "with_defects": 663}, "at 400 K": {"pure": 1700, "with_defects": 464}, "at 600 K": {"pure": 1060, "with_defects": 421}, "with boundaries that limit free paths to 20 nm, at 300 K": {"pure": 79.3, "with_defects": 62.6}, "with boundaries that limit free paths to 100 nm, at 300 K": {"pure": 323, "with_defects": 166}, "with boundaries that limit free paths to 1000 nm, at 300 K": {"pure": 1300, "with_defects": 308}}, "below_which_half_of_the_heat_is_carried_by_relaxation_times_at_300_K": {"frequency_THz": {"pure": 14}, "free_path_nm": {"pure": 580}}, "mean_scattering_rates_of_phonons_at_300_K_per_ns": {"4 THz": {"by_the_defects": 15, "by_their_mass_alone": 3.1, "by_their_bonds_alone": 0.66, "in_the_pure_crystal": 3.3}, "6 THz": {"by_the_defects": 320, "by_their_mass_alone": 35, "by_their_bonds_alone": 4.0, "in_the_pure_crystal": 6.9}, "8 THz": {"by_the_defects": 44, "by_their_mass_alone": 540, "by_their_bonds_alone": 18, "in_the_pure_crystal": 11}, "12 THz": {"by_the_defects": 65, "by_their_mass_alone": 150, "by_their_bonds_alone": 360, "in_the_pure_crystal": 17}, "16 THz": {"by_the_defects": 150, "by_their_mass_alone": 67, "by_their_bonds_alone": 170, "in_the_pure_crystal": 19}, "24 THz": {"by_the_defects": 130, "by_their_mass_alone": 75, "by_their_bonds_alone": 120, "in_the_pure_crystal": 38}}}, "lowest_resonance": {"frequency_THz": 5.3}, "the_guest's_neighbours": [{"to": "4 C", "distance_Å": 1.85, "stretching_constant_eV_per_Å2": 32.3}], "C's_neighbours_in_the_pure_crystal": [{"to": "4 C", "distance_Å": 1.53, "stretching_constant_eV_per_Å2": 15.6}], "principal_stiffnesses_against_moving_that_atom_alone_eV_per_Å2": {"Mo": [41.5, 41.5, 41.5], "C in the pure crystal": [48.9, 48.9, 48.9]}}, "PBEsol": {"mean_conductivity_at_300_K_W_per_m_K": {"pure": 2220, "1e17 per cm³": 2200, "1e18 per cm³": 2040, "1e19 per cm³": 1390, "1e20 per cm³": 455, "1e21 per cm³": 111}, "defects_per_cm3_that_lower_it_by": {"a tenth": 1.3e+18, "half": 1.8e+19}, "with_1e20_defects_per_cm3": {"fall_at_300_K_percent": 80, "added_thermal_resistivity_at_300_K_m_K_per_kW": 1.7, "conductivity_at_300_K_with_part_of_the_scattering_W_per_m_K": {"the change of mass alone": 533, "the change of the bonds alone": 612}, "other_conductivities_W_per_m_K": {"at 200 K": {"pure": 4770, "with_defects": 608}, "at 400 K": {"pure": 1510, "with_defects": 426}, "at 600 K": {"pure": 934, "with_defects": 383}, "with boundaries that limit free paths to 20 nm, at 300 K": {"pure": 79.5, "with_defects": 62.4}, "with boundaries that limit free paths to 100 nm, at 300 K": {"pure": 319, "with_defects": 163}, "with boundaries that limit free paths to 1000 nm, at 300 K": {"pure": 1210, "with_defects": 295}}, "below_which_half_of_the_heat_is_carried_by_relaxation_times_at_300_K": {"frequency_THz": {"pure": 14}, "free_path_nm": {"pure": 490}}, "mean_scattering_rates_of_phonons_at_300_K_per_ns": {"4 THz": {"by_the_defects": 21, "by_their_mass_alone": 3.6, "by_their_bonds_alone": 0.79, "in_the_pure_crystal": 4.1}, "6 THz": {"by_the_defects": 160, "by_their_mass_alone": 45, "by_their_bonds_alone": 4.9, "in_the_pure_crystal": 8.2}, "8 THz": {"by_the_defects": 42, "by_their_mass_alone": 660, "by_their_bonds_alone": 24, "in_the_pure_crystal": 13}, "12 THz": {"by_the_defects": 73, "by_their_mass_alone": 130, "by_their_bonds_alone": 300, "in_the_pure_crystal": 19}, "16 THz": {"by_the_defects": 170, "by_their_mass_alone": 63, "by_their_bonds_alone": 180, "in_the_pure_crystal": 22}, "24 THz": {"by_the_defects": 120, "by_their_mass_alone": 79, "by_their_bonds_alone": 110, "in_the_pure_crystal": 42}}}, "lowest_resonance": {"frequency_THz": 5.1}, "the_guest's_neighbours": [{"to": "4 C", "distance_Å": 1.85, "stretching_constant_eV_per_Å2": 30.8}], "C's_neighbours_in_the_pure_crystal": [{"to": "4 C", "distance_Å": 1.54, "stretching_constant_eV_per_Å2": 14.2}], "principal_stiffnesses_against_moving_that_atom_alone_eV_per_Å2": {"Mo": [39.8, 39.8, 39.8], "C in the pure crystal": [45.1, 45.1, 45.1]}}}, "agreement": "At 300 K, 1e20 of these defects per cm³ lower the mean conductivity by 80% in r²SCAN, 80% in HSE06 and 80% in PBEsol. So the methods agree closely on the added resistivity, whose largest value is 1.08 times the smallest. Beside that of the C that it replaces, the guest's mean stiffness is 9% lower in r²SCAN, 15% lower in HSE06 and 12% lower in PBEsol. In every method the changes of mass and of the bonds scatter about equally. The lowest resonance is at 5.5 THz in r²SCAN, 5.3 THz in HSE06 and 5.1 THz in PBEsol.", "structure": {"host": {"cell_in_Å": {"r²SCAN": {"a": 3.561}, "HSE06": {"a": 3.543}, "PBEsol": {"a": 3.555}}, "sites_in_r²SCAN": [["C", "8a", 0.125, 0.125, 0.125]], "origin_choice": 2, "starting_structure": "a measured one from the Crystallography Open Database"}, "the_guest's_place_in_r²SCAN_as_fractions_of_the_cell": [0.126, 0.124, 0.124], "nearby_atoms_in_r²SCAN_in_Å_from_the_guest_with_x_along_a_and_y_in_the_plane_of_a_and_b": [["Mo", 0.0, 0.0, 0.0], ["C", 1.07, -1.07, 1.08], ["C", 1.07, 1.08, -1.07], ["C", -1.08, 1.08, 1.08], ["C", -1.08, -1.07, -1.07], ["C", -0.02, -1.83, -1.83], ["C", 1.83, 0.03, -1.83], ["C", 1.83, -1.83, 0.03], ["C", -0.03, 1.83, 1.83], ["C", -1.83, -1.83, -0.02], ["C", -1.83, 0.03, 1.83], ["C", 1.83, 1.83, -0.02], ["C", 0.02, 1.83, -1.83], ["C", -1.83, -0.02, -1.83], ["C", -1.83, 1.83, 0.03], ["C", 0.02, -1.83, 1.83], ["C", 1.83, -0.02, 1.83]]}, "notes": {"on all the methods": ["These values are for this defect alone, spread at random, with no clusters or precipitates. The higher concentrations may be far more than the crystal can dissolve.", "Scattering by the defect's spin, or by its hopping between equivalent distortions, is left out.", "Spin–orbit coupling is left out.", "In r²SCAN, the added resistivity at 1e20 per cm³ changes by 1.2% without the finest mesh of wavevectors, by relaxation times, and by 1.7% if the second neighbours' own force constants come from the strain alone.", "In the small supercell, one k-point leaves a force of up to 0.38 eV/Å in r²SCAN on the structure that was relaxed with several. So the defect feels its periodic images strongly there, and the other methods' differences from r²SCAN are less sure.", "The pure crystal's own force constants and scattering rates were calculated once beforehand, in 65 core-hours, which the runs below leave out."]}, "run_times": ["r²SCAN relaxation in VASP, 2 runs (64 to 216 atoms): 247 to 761 s each on 32 vCPUs (AMD EPYC).", "r²SCAN relaxation in VASP (64 atoms): 63 s on 16 vCPUs (AMD EPYC).", "r²SCAN force constants in VASP (64 atoms): 629 s on 16 vCPUs (Intel Xeon).", "the change in the force constants, and the supercell's stability, 4 runs: 2 s each on 4 vCPUs (AMD EPYC, Intel Xeon).", "r²SCAN force constants in VASP, 2 runs (216 atoms): 1,074 to 1,360 s each on 32 vCPUs (AMD EPYC).", "the change in the force constants, matched between the supercells, 3 runs: 1 to 2 s each on 4 vCPUs (Intel Xeon).", "the T-matrix, and the Boltzmann equation in phono3py, 3 runs: 279 to 333 s each on 16 vCPUs (AMD EPYC, Intel Xeon).", "the scattering's phase shifts, for any resonances, 3 runs: 90 to 100 s each on 16 vCPUs (AMD EPYC, Intel Xeon).", "HSE06 relaxation in VASP (64 atoms): 328 s on 16 vCPUs (AMD EPYC).", "HSE06 single point, with the orbitals' phases, in VASP (64 atoms): 138 s on 16 vCPUs (Intel Xeon).", "HSE06 force constants in VASP (64 atoms): 1,199 s on 16 vCPUs (AMD EPYC).", "PBEsol relaxation in VASP (64 atoms): 59 s on 16 vCPUs (AMD EPYC).", "PBEsol force constants in VASP (64 atoms): 157 s on 16 vCPUs (AMD EPYC)."]}